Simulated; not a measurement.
{"formula": "ZrFe4Si2", "space_group": "Pnnm", "property": "plasma frequency and Fermi velocity", "method": {"name": "r²SCAN", "program": "The DFT code and BoltzTraP2 26.3.1", "known_error": "In our tests on 28 metals, its plasma frequencies missed the measured ones by 13% in the median and were mostly too high, most of all in the magnets Fe and FeSn, at 1.7 and 2.6 times the measured."}, "notes": ["BoltzTraP2 interpolated the bands from 1260 irreducible k-points. The sums over the Fermi surface are at 300 K, without spin–orbit coupling. The plasma frequency is Drude's, unscreened. All electrons are taken to have one mean free path λ, which isn't calculated. Correlations that make electrons heavier are left out.", "These are the figures of the magnetic order that is given, and can change much with that order.", "The remaining notes are on the crystal's structure and ground state.", "r²SCAN puts the magnetic metals Cr, Fe and Co too low in energy beside many of their compounds, so one that has been made can seem unstable, most of all where that element is among its competing phases.", "r²SCAN can give a metal moments that are too large, or that the real one lacks, and can choose the wrong order."], "structure": {"cell": {"a": 6.434, "b": 7.383, "c": 3.958}, "sites": [["Zr", "2a", 0, 0, 0], ["Fe", "4g", 0.1445, 0.3772, 0], ["Fe", "4g", 0.4309, 0.1512, 0], ["Si", "4g", 0.2564, 0.6875, 0]], "relaxed_in": "r²SCAN", "starting_structure": "a calculated one from the Materials Project"}, "values": {"plasma_frequency_eV": 3.29, "rms_fermi_velocity_1e5_m_per_s": 3.23, "resistivity_times_mean_free_path_1e-16_ohm_m2": 16.0, "lowest_plasma_frequency_eV": 2.96, "highest_plasma_frequency_eV": 3.69, "resistivity_times_mean_free_path_along_best_axis_1e-16_ohm_m2": 13.6, "resistivity_times_mean_free_path_along_worst_axis_1e-16_ohm_m2": 18.3, "spin_polarisation_of_current_percent": 39}, "ground_state": {"method": "r²SCAN", "program": "dft", "energy_above_hull_meV_per_atom": 19, "magnetic_order": "ferromagnetic"}, "notes_on_the_results": {"notes": ["The plasma frequency is 3.69 eV along c, 3.18 along b and 2.96 along a, with a root mean square of 3.29.", "The resistivity times λ is 13.6 × 10⁻¹⁶ Ω m² along c, 16.9 along b and 18.3 along a, with a harmonic mean of 16.0.", "The mean plasma frequency is 2.75 eV for the majority spin and 1.82 eV for the minority spin, which add in squares. In these sums the two spins have 0.27 and 0.27 states per eV and atom, with root-mean-square velocities of 3.82 and 2.52 × 10⁵ m/s. With one relaxation time, the current's spin polarisation is 39%, in favour of the majority spin.", "The remaining notes are on the crystal's structure and ground state.", "The crystal's relaxation began in space group P4_2/mnm with 14 atoms in the primitive cell, and didn't keep that symmetry."]}, "run_times": {"this_property": ["r²SCAN single point with band energies, 11 runs (14 atoms, 500 k-points, spin-polarised): from 45 s (bands at 235 k-points) to 96 s (bands at 315 k-points) on 16 vCPUs (AMD EPYC), summing to 13 min.", "BoltzTraP2, band interpolation and Boltzmann transport, 4 runs (14 atoms): from 5 s (16 bands, 81 irreducible k-points) to 19 s (17 bands, 1,260 irreducible k-points) on 4 vCPUs (AMD EPYC), summing to 36 s.", "Together these used 3.5 vCPU-hours."]}}